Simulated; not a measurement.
{"formula": "Pa2Se4I", "space_group": "Ima2", "property": "magnetic ground state among collinear orders", "method": {"name": "r²SCAN+rVV10", "program": "dft", "known_error": "On compounds of Ce, Yb and the actinides in our tests, it told rightly whether a magnet has a net moment or is an antiferromagnet in 29 of 41, and gave moments to 30 of 43 that have no magnetic order. Its competing phases and elements may have used any of our builds. Put on one zero, their energies agreed within 0.13 meV per atom in nine of ten, but about one magnetic run in fifty ended in another state."}, "notes": ["The moments are spins alone, and a site's is that within a sphere whose radius is about 0.4 of its atom's shortest bond.", "A label such as Pa1 counts that element's sites, in the structure's order.", "The values with spin–orbit coupling rest on a further run, with no atom moved and the spins started along c. All the others leave it out.", "The polarisation is averaged over about 0.1 eV.", "Few compounds of Pa have been made, so a missing competing phase is likelier than usual.", "A partly filled 5f shell has several states in r²SCAN, and a calculation can end in one that is up to 0.1 eV per atom above the lowest, with another gap and another ranking of the magnetic orders.", "The moments on protactinium are the spins alone, without the orbital moment, which opposes the spin and is usually as large or larger. The real moments on protactinium, and their order, may be quite different, or they may vanish.", "r²SCAN+rVV10 can give a metal moments that are too large, or that the real one lacks, and can choose the wrong order."], "caution": "Some of these results are doubtful; see the notes after them.", "structure": {"cell": {"a": 8.104, "b": 14.228, "c": 7.132}, "sites": [["Pa", "4a", 0, 0, 0], ["Pa", "4b", 0.25, 0.1957, 0.4129], ["Se", "4b", 0.25, 0.0028, 0.2862], ["Se", "4b", 0.25, 0.1095, 0.772], ["Se", "8c", 0.0161, 0.1986, 0.1301], ["I", "4b", 0.25, 0.6205, 0.2631]], "relaxed_in": "r²SCAN+rVV10", "starting_structure": "a calculated one from the Alexandria database"}, "values": {"magnetic_order": "ferromagnetic", "kind_of_order_is_decided_in_this_method": false, "net_moment_μB_per_formula_unit": 1.0, "magnetisation_T": 0.057, "site_moments_μB": {"Pa1": 0.77, "Pa2": 0.17, "Se1": -0.03}, "spin_polarisation_at_fermi_level_percent": 100, "whole_band_gap_of_the_insulating_spin_eV": 1.09, "with_spin_orbit": {"sizes_of_spin_moments_μB": {"Pa": {"from": 0.13, "to": 0.66}}, "net_spin_moment_μB_per_formula_unit": 0.85}, "without_it_on_the_same_k_points": {"sizes_of_spin_moments_μB": {"Pa": {"from": 0.17, "to": 0.77}}, "net_spin_moment_μB_per_formula_unit": 1.0}, "list_of_orders": [{"order": "parallel spins", "energy_meV_per_magnetic_atom": 0}, {"order": "spins opposed in none of the Pa1–Pa1 pairs at 4.05 Å, none at 7.13 Å and all at 7.96 Å", "energy_meV_per_magnetic_atom": 3.2}, {"order": "spins opposed in none of the Pa1–Pa1 pairs at 4.05 Å, all at 7.13 Å and half at 7.96 Å", "energy_meV_per_magnetic_atom": 4.0}, {"order": "spins opposed in half of the Pa1–Pa1 pairs at 4.05 Å, none at 7.13 Å and half at 7.96 Å", "energy_meV_per_magnetic_atom": 26}, {"order": "spins opposed in all of the Pa1–Pa1 pairs at 4.05 Å, all at 7.13 Å and half at 7.96 Å", "energy_meV_per_magnetic_atom": 39}]}, "ground_state": {"method": "r²SCAN+rVV10", "program": "dft", "energy_above_hull_meV_per_atom": 42}, "notes_on_the_results": {"notes": ["By their coarse meshes of k-points, the list's energies can be several meV off.", "The magnetic order is undecided, since the lowest states are too close to rank with confidence. One of them has opposed spins and no net moment, and the values are for another.", "This is the lowest state found from ten collinear starts. The list's distances and energies, per magnetic atom, are from rougher runs with fewer k-points, on the structure relaxed from parallel spins. With the full k-points, and relaxed only where that promised a gain, the best other state lies 3.2 meV per magnetic atom higher. The list leaves out further states, from +27 up. The atoms that count as magnetic here are half of the Pa.", "It is a half-metal, with its gap in the minority spin. r²SCAN puts the filled 5f levels of protactinium too high and the empty ones too low, which can close a gap, and then makes its magnetic order and spin polarisation unreliable.", "Spin–orbit coupling takes the ground state's density of states at the Fermi level from 0.28 to 0.48 per eV per atom."]}}